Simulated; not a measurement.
{"formula": "SrRu2Zn2B", "space_group": "P4/mmm", "property": "surface energy and work function", "of": {"face": "(1 0 1)", "terminations": ["RuB, with Zn at 0.82 Å beneath it as cut", "Zn, with SrRu at 0.87 Å beneath it as cut"]}, "method": {"name": "r²SCAN on a slab", "program": "dft", "known_error": "In our r²SCAN tests on four faces of Fe and Ni, work functions were 0.25 to 1.0 eV too low, and Fe's mean surface energy matched measurement; other magnets' are untested."}, "notes": ["The slab was started in the crystal's magnetic order, and no other was tried at the face.", "The surface stress is rough: in our test on one face of a metal, it went from 0.8 to 1.9 N/m with the mesh and the thickness.", "The cut breaks 13.5 Sr–Ru (3.53 Å), 13.5 Sr–Zn (3.28 Å), 6.7 Ru–Ru (2.97 Å), 6.7 Ru–Zn (2.56 Å), 3.4 Ru–B (2.10 Å), 3.4 Sr–B (2.83 Å) and 3.4 Zn–Zn (2.74 Å) bonds per nm², for the two new faces together.", "The slab's two sides differ, so its energy and stress are their means, and any pair of numbers is in the order of the terminations.", "The slab is bare and stoichiometric. A learned potential (PET-OMat) chose its cut and starting positions, from which r²SCAN relaxed it, with its middle held. A reconstruction may have been missed, and no other thickness was tried."], "caution": "The crystal's structure or ground state is in some doubt; see the notes after the results.", "values": {"mean_surface_energy_J_per_m2": 1.55, "work_function_eV": [4.4, 3.48], "mean_tensile_surface_stress_averaged_over_directions_N_per_m": 1.1, "outer_atoms_move_out_from_slab_middle_A": [{"Ru": -0.11, "B": -0.03}, {"Zn": 0.06}]}, "structure": {"cell": {"a": 4.207, "c": 5.659}, "sites": [["Sr", "1a", 0, 0, 0], ["Ru", "2e", 0, 0.5, 0.5], ["Zn", "2h", 0.5, 0.5, 0.2423], ["B", "1b", 0, 0, 0.5]], "relaxed_in": "r²SCAN", "starting_structure": "a calculated one, made by putting other elements into a structure from the Materials Project or the Crystallography Open Database and relaxing it with the learned potential PET-OMat", "slab": {"atoms": 24, "thickness_A": 13.5, "surface_cell": {"a": 4.21, "b": 7.05, "gamma": 90.0}}}, "ground_state": {"method": "r²SCAN", "program": "dft", "energy_above_hull_meV_per_atom": 30, "magnetic_order": "ferromagnetic", "kind_of_order_is_decided_in_this_method": false}, "notes_on_the_results": {"notes": ["Another cut of this face gives 1.54 J/m².", "The remaining notes are on the crystal's structure and ground state.", "The magnetic order is undecided, since the lowest states are too close to rank with confidence. DFT often gives a metal weak moments that the real one lacks, so this one's may not be real."]}, "run_times": {"this_property": ["The learned potential PET-OMat, first guess at the structure, which DFT may not use (6 atoms): 10 s on 4 vCPUs (AMD EPYC).", "The learned potential PET-OMat, screening and relaxations of candidate slabs, 3 runs (at most 96 atoms): from 30 s (1 face) to 4.2 min (12 faces) on 16 vCPUs (AMD EPYC), summing to 5.5 min.", "r²SCAN relaxation in a fixed cell, 6 runs (spin-polarised, cell with vacuum): from 24 s (12 atoms, 81 k-points, 4 steps) to 3.0 min (48 atoms, 27 k-points, 5 steps) on 16 vCPUs, summing to 11 min.", "r²SCAN single point, 10 runs (spin-polarised): from 10 s (6 atoms, 2,028 k-points) to 8.5 min (48 atoms, 52 k-points, cell with vacuum) on 16 vCPUs, summing to 15 min.", "Together these used 8.2 vCPU-hours.", "These runs were for 5 cuts of its faces together."]}}